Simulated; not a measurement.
{"formula": "BaGaF5", "space_group": "P2_12_12_1", "property": "point defect", "of": {"defect": "interstitial Ga"}, "method": {"name": "HSE06 supercell at one k-point, with the atoms held where r²SCAN left them after a search in PBEsol, and corrected for its size", "program": "VASP 6.6.1, with our DFT code for the band gap and the permittivities, and pydefect 0.10.1 for the correction"}, "notes": ["Charges from +3 to +1 were calculated, in a supercell of 112 atoms whose images lie 11.4 Å apart. There, at one mean-value k-point, away from Γ, VASP relaxed eight defect structures with PBEsol, and then, with r²SCAN, the best at each charge that the defect held. A relaxation stops, often at its first step in the second functional, once it is predicted to gain under 4 meV more in the first or 8 meV in the second, and that gain is counted. One that runs out of steps may have up to 50 meV left. The size correction (after Kumagai and Oba) uses a static permittivity of 8.8 to 9.1 by axis.", "Only its likeliest places were calculated, so a lower one may have been missed. Only the nearest neighbours are listed, so longer bonds may be left out.", "The remaining notes are on the crystal's structure and ground state.", "The gap of a halide in r²SCAN is typically 25 to 35% too narrow, by our tests."], "caution": "Some of these results are doubtful; see the notes after them.", "values": {"host_band_gap_eV": 8.54, "stable_charges": [3, 1, 0], "further_charges_may_be_stable": true, "transition_levels": [{"charges": "+3/+1", "above_valence_band_eV": 4.77, "below_conduction_band_eV": 3.77}, {"charges": "+1/0", "above_valence_band_eV": null, "below_conduction_band_eV": null}]}, "structure": {"cell": {"a": 4.93, "b": 5.679, "c": 13.933}, "sites": [["Ba", "4a", 0.2243, 0.1561, 0.1586], ["Ga", "4a", 0.1802, 0.1428, 0.4152], ["F", "4a", 0.0158, 0.8619, 0.002], ["F", "4a", 0.0356, 0.8945, 0.4846], ["F", "4a", 0.1189, 0.648, 0.1701], ["F", "4a", 0.1612, 0.0731, 0.8295], ["F", "4a", 0.1905, 0.6018, 0.8447]], "relaxed_in": "r²SCAN", "starting_structure": "a measured one from the Crystallography Open Database"}, "ground_state": {"method": "r²SCAN", "program": "our DFT code", "energy_above_hull_meV_per_atom": 0, "magnetic_order": "none"}, "notes_on_the_results": {"notes": ["VASP then ran HSE06 on three of the defect's structures and on the perfect cell, with the atoms held. Those are the states that were stable in r²SCAN or might become so, and the hybrid hasn't tested any other charge. The valence-band top is the perfect cell's highest level, moved by r²SCAN's step from its k-point to the true top, and the gap of 8.5 eV is HSE06's by our DFT code.", "As the Fermi level rises through the gap, the defect's charge goes from +3 to +1, then 0. (+3/+1) lies 4.77 eV above the valence-band top and 3.77 eV below the conduction-band bottom. It takes more than one electron at once (negative U), and there the charge +2 lies 0.11 eV higher. (+1/0) isn't settled: at a charge of 0, its electron might trap itself in so polar a crystal, and no distortion that would trap it was calculated. It isn't known whether the defect can turn negative.", "Counting from the valence-band top, the study from r²SCAN's energies, in the same gap, has (+3/+2) at 4.63 eV; (+2/+1) at 4.63 eV; (+1/0) not settled.", "At a charge of +3, it has 5 F at 1.78 to 1.89 Å, and one Ba atom has moved 0.9 Å away from it. At a charge of +1, it has 5 F at 2.06 to 2.36 Å.", "HSE06 often makes so wide a gap too narrow, by a few tenths of an eV or, in the widest, by over 2 eV, so levels may lie further from one edge or both than is given, and one just inside the true gap may be missed.", "The remaining notes are on the crystal's structure and ground state.", "Learned potentials relaxed some other structures of this formula and put them higher, and DFT didn't calculate them, so one may still be lower."], "on_the_method": {"known_error": "This sort of defect wasn't checked systematically, but donors' levels deeper than 0.1 eV were 0.3 eV from measured ones on average, and anion vacancies' 0.5 eV."}}, "run_times": {"this_property": ["Our DFT code, r²SCAN single point (28 atoms, 24 k-points): 24 s on 4 vCPUs (AMD EPYC).", "Our DFT code, HSE06 single point with band energies (28 atoms, 18 k-points, bands at 1 k-point): 2.1 min on 16 vCPUs (AMD EPYC).", "Our DFT code, r²SCAN single point with band energies (28 atoms, 64 k-points, bands at 4 k-points): 36 s on 4 vCPUs (AMD EPYC).", "Our DFT code, r²SCAN DFPT Γ-point phonons, permittivity and Born charges with their ground state (28 atoms, 24 k-points, further k-points of its own for the field's response): 1.9 min on 16 vCPUs (AMD EPYC).", "pydefect, finite-size charge corrections, 14 runs: 2 to 3 s each on 4 vCPUs, summing to 37 s.", "Its runs, timed or not, include those on the perfect crystal, and the semilocal search for the defect's structures."]}}